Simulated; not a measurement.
{"formula": "MgNbRuIn", "space_group": "F-43m", "property": "large polarons", "method": {"name": "r²SCAN, by Fröhlich's model and Feynman's solution of it, from the band masses, the Born charges and the vibrations at Γ", "program": "dft", "known_error": "In our tests on six simple semiconductors and halides, the electrons' coupling lay within 20% of the value that follows from measurements in five (listed by Devreese, arXiv:cond-mat/0004497) and was half of it in CuCl (whose measured phonon we took from memory), and holes, edges of d or f bands and compounds of Pb, Bi or Po weren't tested."}, "notes": ["Spin–orbit coupling is left out. Where an edge is made of the levels of In, other than s levels, it can change that carrier's mass severalfold, and the other values change with the mass.", "Masses are in electron masses, at the polar phonons' energy from each band edge, and α is the Fröhlich coupling. The model leaves out short-range forces, which can trap a carrier whatever its α.", "Here k is in the reciprocal vectors of the cell that is given.", "The remaining notes are on the crystal's structure and ground state.", "In an intermetallic compound, boride, carbide or silicide of a transition metal, the gap in r²SCAN can be too wide as well as too narrow."], "caution": "Some of these results are doubtful; see the notes after them.", "structure": {"cell": {"a": 6.46}, "sites": [["Mg", "4a", 0, 0, 0], ["Nb", "4c", 0.25, 0.25, 0.25], ["Ru", "4b", 0.5, 0.5, 0.5], ["In", "4d", 0.75, 0.75, 0.75]], "relaxed_in": "r²SCAN", "starting_structure": "a calculated one from the Open Quantum Materials Database"}, "values": {"electron_frohlich_coupling": 0.263, "electron_polaron_binding_meV": 7.7, "electron_polaron_mass_m_e": 0.48, "hole_frohlich_coupling": 0.3, "hole_polaron_binding_meV": 8.8, "hole_polaron_mass_m_e": 0.67, "mean_longitudinal_polar_phonon_meV": 29}, "ground_state": {"method": "r²SCAN", "program": "dft", "energy_above_hull_meV_per_atom": 70, "magnetic_order": "none"}, "notes_on_the_results": {"notes": ["ε∞ is 27.43 and ε₀ is 53.5, and 1/ε∞ − 1/ε₀, as a mean over directions, is 0.0178. The longitudinal polar modes that screen most lie at about 29 meV.", "Electrons, at X: the conductivity mass is 0.46, and α uses ⟨√m⟩² = 0.47. Summed over the polar modes, α is 0.26, and with a mean phonon of 29 meV the length √(ħ/2mω) is 16.6 Å. The polaron is bound by 7.7 meV, and its mass is 0.48. Another valley at a point near k = (0.61, 0.61, 0), 0.11 eV further from the gap, is left out.", "Holes, at L: the conductivity mass is 0.63, and α uses ⟨√m⟩² = 0.61, over 2 bands. Summed over the polar modes, α is 0.30, and with a mean phonon of 29 meV the length √(ħ/2mω) is 14.6 Å. The polaron is bound by 8.8 meV, and its mass is 0.67.", "With so narrow a calculated gap, ε∞ and a light band's mass can be far off, and the polarons' values with them."]}, "run_times": {"this_property": ["r²SCAN DFPT Γ-point phonons, permittivity and Born charges with their ground state (4 atoms, 7×7×7 k-mesh, further k-points of its own for the field's response): 35 s on 4 vCPUs (Intel Xeon).", "r²SCAN single point with band energies, 6 runs (4 atoms, 7×7×7 k-mesh): from 5 s (bands at 7 k-points) to 7 s (bands at 56 k-points) on 4 vCPUs (Intel Xeon), summing to 33 s.", "Together these used 4.5 vCPU-minutes."]}}